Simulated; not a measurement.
{"formula": "Ra2GdPaO6", "space_group": "Fm-3m", "property": "Mössbauer parameters", "of": {"nucleus": "155Gd"}, "method": {"name": "r²SCAN", "program": "dft", "known_error": "In our tests its isomer shifts missed 17 measured ones by 0.02 mm/s on average, of a range of 0.7."}, "notes": ["The parameters are for atoms at rest. Velocities are for the γ ray of 86.5 keV.", "The isomer shift is against a source in SmPd₃, from the density at the nucleus by a straight line that is fitted to the measured shifts of 17 sites. Thirteen of those sites are in closely related silicides, and none is in an oxide.", "The values leave out spin–orbit coupling.", "The remaining notes are on the crystal's structure and ground state.", "Nearly all the compounds of Ra from which the hull is built are copies of like elements' compounds, so a missing competing phase is likelier than usual.", "Few compounds of Pa have been made, so a missing competing phase is likelier than usual.", "The gap in r²SCAN is typically 20 to 30% too narrow, by our tests.", "With spin–orbit coupling a gap in r²SCAN is usually too narrow, so it needn't be nearer the real one than the gap without.", "r²SCAN can choose the wrong magnetic order, or give one to a crystal that really has none."], "caution": "The crystal's structure or ground state is in some doubt; see the notes after the results.", "structure": {"cell": {"a": 8.924}, "sites": [["Ra", "8c", 0.25, 0.25, 0.25], ["Gd", "4a", 0, 0, 0], ["Pa", "4b", 0.5, 0.5, 0.5], ["O", "24e", 0.2561, 0, 0]], "relaxed_in": "r²SCAN", "starting_structure": "a guess, made by putting other elements into another crystal's structure, with its cell estimated from like compounds, by learned potentials and a fit to DFT's volumes"}, "values": {"sites": {"Gd": {"isomer_shift_mm_per_s": 0.44, "quadrupole_coupling_mm_per_s": 0}}}, "ground_state": {"method": "r²SCAN", "program": "dft", "energy_above_hull_meV_per_atom": 0, "magnetic_order": "ferromagnetic", "kind_of_order_is_decided_in_this_method": false}, "notes_on_the_results": {"notes": ["No hyperfine field is given, since in our tests at Eu and Gd its contact part was 3 to 8 times the whole measured field.", "The remaining notes are on the crystal's structure and ground state.", "The magnetic order is undecided, since the lowest states are too close to rank with confidence."]}, "run_times": {"this_property": ["r²SCAN single point with electric field gradients (10 atoms, 6×6×6 k-mesh, spin-polarised): 33 s on 4 vCPUs (Intel Xeon)."]}}